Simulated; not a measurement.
{"formula": "Ba3Lu4O9", "space_group": "R3", "property": "second-order optical susceptibility", "method": {"name": "r²SCAN perturbation theory to third order, for the electrons at low frequency with the ions held", "program": "The DFT code, with our own scripts for the figures over directions", "known_error": "In our tests on 17 crystals with gaps over 1.5 eV in r²SCAN, a main entry was typically 15% from the one measured with infrared light and at worst 3 times it, in NaNO₂, and small entries were far rougher."}, "notes": ["The response has local fields but no excitons, and keeps r²SCAN's own gap, which is about 3.9 eV on its k-mesh, though a mesh can miss the band edges.", "d is half of χ⁽²⁾, in Voigt's notation with x along a and z along c. Symmetry, and Kleinman's at low frequency, gives the entries that aren't listed, and all change sign in the inverted crystal.", "A powder's d is Kurtz and Perry's root mean square over orientations, which ignores phase matching. The largest d is a size, without its sign.", "Miller's ratio is the powder's d over the cube of the mean linear susceptibility.", "The remaining notes are on the crystal's structure and ground state.", "The gap in r²SCAN is typically 20 to 30% too narrow, by our tests."], "caution": "Some of these results are doubtful; see the notes after them.", "structure": {"cell": {"a": 5.999, "c": 24.866}, "sites": [["Ba", "3a", 0, 0, 0], ["Ba", "3a", 0, 0, 0.1617], ["Ba", "3a", 0, 0, 0.5829], ["Lu", "3a", 0, 0, 0.2987], ["Lu", "3a", 0, 0, 0.4234], ["Lu", "3a", 0, 0, 0.7373], ["Lu", "3a", 0, 0, 0.8623], ["O", "9b", 0.0009, 0.5413, 0.5808], ["O", "9b", 0.0137, 0.4429, 0.0247], ["O", "9b", 0.1133, 0.7645, 0.4684]], "relaxed_in": "r²SCAN", "starting_structure": "a calculated one from the Materials Project"}, "values": {"powder_d_pm_per_V": 1.34, "largest_d_with_pump_and_harmonic_polarised_alike_pm_per_V": 1.95, "light_polarised_for_that_d": "along a", "d_pm_per_V": {"d11": -1.94, "d31": -0.06, "d22": -0.02, "d33": 0.02}, "refractive_indices_for_light_polarised": {"across c": 1.991, "along c": 2.027}, "miller_ratio_pm_per_V": 0.049}, "ground_state": {"method": "r²SCAN", "program": "dft", "energy_above_hull_meV_per_atom": 0, "magnetic_order": "none"}, "notes_on_the_results": {"notes": ["The k-points, the basis and the real-space grids leave an error of up to about 13% of the largest entry of χ⁽²⁾. That is the program's own bound, whose part from the k-points was 2 to 25 times the true error in our tests."]}, "run_times": {"this_property": ["r²SCAN DFPT Raman tensors and χ⁽²⁾ with their ground state, 2 runs (16 atoms, 3×3×3 k-mesh, 6×6×6 k-mesh for the field's response in a reduced basis): 34 to 42 min each on 16 vCPUs (AMD EPYC)."]}}